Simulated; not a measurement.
{"material": "Pnma PtSi(101) on Cmc2₁ WP₂(021)", "family": "joints between two conductors", "design": {"substrate": "WP2", "film": "PtSi", "fit": 1}, "method": "One abrupt interface between two stoichiometric slabs in vacuum, at 0 K, with the film strained to the substrate. Indices are on the axes of each space group's standard setting. Each crystal was relaxed beforehand in r²SCAN+rVV10 in VASP. The learned potential PET-MAD ranked its faces and endings, and with D3 chose the arrangement, and but for magnetic metals and some other magnets set the film's thinning and inner displacements and each slab's far face, which DFT holds as they are. r²SCAN+rVV10 in our DFT code (PAW, 480 eV, dipole correction) relaxed up to 6 Å on each side of the interface, and the same atoms of each slab alone, for up to three pairs of endings. The values are those of the pair with the highest work of separation less the cost of its two cuts, which is the potential's less what the bare slabs gain in DFT.", "check_against_measurements": {"summary": "The works were compared with published values for 30 pairs. The 6 pairs of solid elements, whose values rest on estimated surface energies, were 0.27 J/m² off (root mean square), but the 24 of a metal on a carbide, nitride or boride, mostly measured as liquid drops and then raised by 28% (the median by which the solid metals' calculated surface energies exceed their liquids' measured surface tensions), were 1.3 J/m² too high on average, and their differences hardly beat predicting none (1.15 against 1.26 J/m²). The work functions of 41 faces, nearly all of elements, were 0.31 eV off, and 0.11 eV too low on average. Works between other compounds, and the distance, are unchecked. About a fifth of the library was added after this comparison: most of its magnets, ordered alloys and semimetals, every crystal of over 24 atoms, and those with Pr, Nd or a noble gas.", "properties": {"work of separation": {"bar": "missed, with an error in a change of 1.18 J/m², against a bar of 0.45 and 1.44 for predicting no change", "least_change_taken_as_resolved": "1.45 J/m²"}, "contact potential": {"bar": "missed, with an error in a change of 0.41 eV, against a bar of 0.30 and 0.82 for predicting no change", "least_change_taken_as_resolved": "0.45 eV"}}}, "warnings": ["Nothing tests how far the two crystals would react in time, or whether this interface could be grown. Other faces, endings or oxygen contents can give very different values."], "caution": "Some of these results are doubtful; see the notes after them.", "substrate": {"formula": "WP2", "space_group": "Cmc2_1", "lattice_lengths_A": [3.172, 11.144, 4.972], "face": "(021)", "cells_in_the_ending": 1, "outer_planes_before_relaxing": "P₂, P at 1.3 Å, W at 1.6 Å, W at 2.1 Å", "on_the_relaxed_bare_face": "each element's outermost atom lies at a depth of 0.0 Å for P and 1.9 Å for W", "bare_work_function_eV": 5.39}, "film": {"formula": "PtSi", "space_group": "Pnma", "lattice_lengths_A": [5.611, 3.606, 5.932], "face": "(101)", "cells_in_the_ending": 1, "outer_planes_before_relaxing": "Pt₂Si, Si at 0.9 Å, Si at 1.7 Å, Pt₂Si at 2.5 Å", "on_the_relaxed_bare_face": "each element's outermost atom lies at a depth of 0.0 Å for Si and 0.6 Å for Pt", "note": "The lattice lengths are the unstrained crystal's, and the bare levels the strained film's.", "bare_work_function_eV": 5.04}, "fit": "4 cells of PtSi(101) on 5 of WP₂(021), with [12-1] along [51-2], in 118.4 Å² and 216 atoms; the film is strained by +3.5% and −2.9% in the plane and −0.7% along its normal", "values": {"work_of_separation_J_per_m2": 1.92, "shortest_distance_across_A": 2.28, "contact_potential_eV": -0.35}, "standard_errors": {}, "definitions": {"work_of_separation_J_per_m2": "The energy to part the interface into two relaxed slabs, with the film still strained.", "shortest_distance_across_A": "The shortest distance between an atom of the substrate and one of the film.", "contact_potential_eV": "The film's work function less the substrate's, on the bare faces that join."}, "search": ["the learned potential PET-MAD, with D3's dispersion, relaxed 32 placings, and has a work of separation of 1.96 J/m² for this one", "WP₂ ends, before relaxing and in one cell of its face, in P₂, P at 1.3 Å, W at 1.6 Å, W at 2.1 Å", "PtSi ends, before relaxing and in one cell of its face, in Pt₂Si, Si at 0.9 Å, Si at 1.7 Å, Pt₂Si at 2.5 Å"], "other_endings": [], "bonding": "shortest distance across 2.28 Å (Si–P, the film's atom first); contacts within 1.17 times their covalent radii and 0.7 Å of both atoms' shortest: Si–P 3.4 per nm² at 2.28–2.34 Å, Pt–P 5.1 per nm² at 2.30–2.49 Å", "structure": {"cell_A": [[-7.929, -7.468, 0.0], [7.929, -7.468, 0.0], [0.0, 0.0, 40.32]], "symbols": "P W W P P P P W W P P P P W W P P P P W W P P P P W W P P P P W W P P P P W W P P P P W W P P P P W W P P P P W W P P P P W W P P P P W W P P P P W W P P P P W W P P P P W W P P P P W W P P P P W W P P P P W W P P P P W W P P P P W W P P P Pt Pt Si Si Si Si Pt Pt Pt Pt Si Si Si Si Pt Pt Pt Pt Si Si Si Si Pt Pt Pt Pt Si Si Si Si Pt Pt Pt Pt Si Si Si Si Pt Pt Pt Pt Si Si Si Si Pt Pt Pt Pt Si Si Si Si Pt Pt Pt Pt Si Si Si Si Pt Pt Pt Pt Si Si Si Si Pt Pt Pt Pt Si Si Si Si Pt Pt Pt Pt Si Si Si Si Pt Pt Pt Pt Si Si Si Si Pt Pt", "substrate_atoms": 120, "positions_from_the_learned_potential_A": [[4.75, -8.93, 6.88], [-1.59, -3.13, 7.75], [6.34, -7.53, 8.22], [-1.59, -5.57, 8.21], [-3.17, -3.13, 9.55], [4.76, -8.46, 9.78], [-1.59, -5.62, 10.44], [-3.17, -7.34, 11.31], [-3.17, -4.19, 11.77], [-1.59, -2.3, 12.09], [-1.59, -7.3, 13.21], [-1.59, -5.16, 13.41], [-1.59, -2.34, 14.24], [-3.17, -4.09, 15.01], [4.76, -8.35, 15.48], [-3.17, -6.46, 15.78], [-1.59, -3.97, 16.91], [-1.59, -1.84, 17.19], [-3.18, -6.49, 17.93], [4.76, -8.25, 18.8], [-1.58, -5.0, 19.16], [-3.15, -3.16, 19.52], [6.31, -7.19, 20.49], [-3.13, -5.84, 20.88], [-0.0, -1.46, 6.88], [1.58, -3.13, 7.75], [-6.34, -7.53, 8.22], [1.58, -5.57, 8.21], [-0.0, -3.13, 9.55], [0.0, -0.99, 9.78], [1.59, -5.62, 10.44], [0.0, -7.34, 11.31], [0.0, -4.19, 11.77], [1.59, -2.3, 12.09], [1.59, -7.3, 13.21], [1.59, -5.16, 13.41], [1.59, -2.34, 14.24], [-0.0, -4.09, 15.01], [0.0, -0.88, 15.48], [0.0, -6.46, 15.77], [1.57, -3.98, 16.9], [1.57, -1.85, 17.14], [0.02, -6.49, 17.92], [-0.02, -0.77, 18.81], [1.59, -4.98, 19.17], [-0.02, -3.16, 19.51], [-6.28, -8.03, 20.69], [0.02, -5.85, 20.81], [1.58, -8.93, 6.88], [3.17, -10.59, 7.75], [3.17, -7.53, 8.22], [-4.76, -5.57, 8.21], [1.58, -10.6, 9.55], [1.59, -8.46, 9.78], [-4.76, -5.62, 10.44], [-6.34, -7.34, 11.31], [1.59, -11.66, 11.77], [3.17, -9.77, 12.09], [-4.76, -7.3, 13.21], [-4.76, -5.16, 13.41], [3.17, -9.81, 14.24], [1.59, -11.56, 15.01], [1.59, -8.35, 15.48], [-6.35, -6.47, 15.81], [3.18, -11.47, 16.91], [3.19, -9.33, 17.13], [-6.34, -6.53, 17.98], [1.6, -8.28, 18.68], [-4.73, -4.99, 19.19], [1.6, -10.68, 19.46], [3.09, -8.04, 20.7], [1.64, -13.3, 20.92], [-4.76, -8.93, 6.88], [-3.17, -10.59, 7.75], [-3.17, -7.53, 8.22], [4.75, -5.57, 8.21], [3.17, -3.13, 9.55], [-4.76, -8.46, 9.78], [4.76, -5.62, 10.44], [3.17, -7.34, 11.31], [3.17, -4.19, 11.77], [-3.17, -9.77, 12.09], [4.76, -7.3, 13.21], [4.76, -5.16, 13.41], [-3.17, -9.81, 14.24], [3.17, -4.09, 15.01], [-4.76, -8.35, 15.48], [3.18, -6.47, 15.8], [-3.19, -11.48, 16.91], [-3.2, -9.33, 17.1], [3.17, -6.54, 17.97], [-4.76, -8.27, 18.71], [4.77, -5.05, 19.22], [3.16, -3.2, 19.46], [-3.13, -8.01, 20.53], [3.13, -5.84, 20.92], [-1.59, -8.93, 6.88], [-0.0, -10.59, 7.75], [-0.0, -7.53, 8.22], [-0.0, -13.04, 8.21], [-1.59, -10.6, 9.55], [-1.58, -8.46, 9.78], [0.0, -13.09, 10.44], [6.34, -7.34, 11.31], [-1.59, -11.66, 11.77], [0.0, -9.77, 12.09], [0.0, -14.76, 13.21], [0.0, -12.62, 13.41], [0.0, -9.81, 14.24], [-1.59, -11.56, 15.01], [-1.59, -8.35, 15.48], [6.34, -6.47, 15.77], [0.01, -11.48, 16.92], [0.03, -9.34, 17.09], [6.34, -6.5, 17.92], [-1.58, -8.24, 18.65], [-0.03, -12.51, 19.23], [-1.59, -10.62, 19.23], [-0.01, -8.02, 20.49], [-1.63, -11.7, 20.99], [1.35, -8.94, 33.31], [-2.57, -3.33, 33.28], [-0.16, -10.8, 33.44], [3.02, -10.79, 32.69], [5.14, -8.93, 31.88], [0.47, -8.93, 31.17], [2.88, -8.92, 30.9], [-1.03, -10.79, 30.9], [5.24, -8.93, 29.41], [1.29, -10.8, 29.35], [3.68, -10.79, 29.25], [-1.03, -10.78, 28.51], [1.04, -8.94, 27.8], [4.24, -8.91, 27.09], [-1.3, -8.93, 26.93], [2.67, -10.84, 26.97], [1.11, -8.92, 25.43], [-2.98, -3.17, 25.52], [-0.54, -10.76, 25.23], [2.74, -10.78, 24.49], [4.87, -9.0, 23.54], [0.18, -9.02, 22.5], [2.51, -9.0, 22.88], [-1.55, -10.61, 23.03], [1.35, -5.2, 33.31], [5.36, -7.07, 33.28], [-0.16, -7.07, 33.44], [3.02, -7.06, 32.69], [5.14, -5.2, 31.88], [0.47, -5.19, 31.17], [2.88, -5.18, 30.9], [-1.03, -7.06, 30.9], [5.24, -5.2, 29.41], [1.29, -7.06, 29.35], [3.68, -7.06, 29.25], [-1.03, -7.05, 28.51], [1.04, -5.2, 27.8], [4.24, -5.18, 27.08], [-1.27, -5.16, 26.95], [2.71, -7.02, 26.91], [1.01, -5.16, 25.37], [5.0, -7.12, 25.35], [-0.57, -7.08, 25.32], [2.68, -7.2, 24.44], [4.83, -5.22, 23.67], [-0.14, -5.46, 23.05], [2.48, -5.26, 23.1], [-1.52, -7.54, 23.24], [1.35, -1.47, 33.31], [-2.57, -10.8, 33.28], [-0.16, -3.33, 33.44], [3.02, -3.32, 32.69], [-2.78, -8.93, 31.88], [0.47, -1.46, 31.17], [-5.05, -8.92, 30.9], [-1.03, -3.33, 30.9], [-2.69, -8.93, 29.41], [1.29, -3.33, 29.35], [-4.25, -10.79, 29.25], [-1.03, -3.31, 28.51], [1.04, -1.47, 27.8], [-3.67, -8.9, 26.99], [-1.26, -1.41, 26.98], [2.67, -3.27, 26.93], [1.01, -1.46, 25.36], [-2.97, -10.96, 25.42], [-0.58, -3.32, 25.21], [2.72, -3.28, 24.45], [-3.32, -9.03, 22.55], [-0.14, -1.6, 23.02], [-5.67, -9.02, 22.85], [-1.58, -3.51, 23.1], [1.35, -12.67, 33.31], [-2.57, -7.07, 33.28], [-0.16, -14.53, 33.44], [-4.91, -7.06, 32.69], [-2.78, -5.2, 31.88], [0.47, -12.66, 31.17], [-5.05, -5.18, 30.9], [6.9, -7.06, 30.9], [-2.69, -5.2, 29.41], [-6.64, -7.06, 29.35], [-4.25, -7.06, 29.25], [6.9, -7.05, 28.51], [1.04, -12.67, 27.8], [-3.68, -5.2, 27.03], [-1.29, -12.68, 26.98], [-5.28, -7.08, 26.94], [0.98, -12.68, 25.45], [-3.08, -6.9, 25.39], [7.4, -7.08, 25.12], [-5.24, -7.14, 24.35], [-3.1, -5.43, 23.21], [-0.08, -12.62, 23.19], [2.3, -12.62, 23.06], [6.4, -7.08, 22.89]], "relaxed_positions_A": [[4.75, -8.93, 6.88], [-1.59, -3.13, 7.75], [6.34, -7.53, 8.22], [-1.59, -5.57, 8.21], [-3.17, -3.13, 9.55], [4.76, -8.46, 9.78], [-1.59, -5.62, 10.44], [-3.17, -7.34, 11.31], [-3.17, -4.19, 11.77], [-1.59, -2.3, 12.09], [-1.59, -7.3, 13.21], [-1.59, -5.16, 13.41], [-1.59, -2.34, 14.24], [-3.17, -4.09, 15.01], [4.76, -8.35, 15.48], [-3.17, -6.45, 15.79], [-1.59, -3.95, 16.92], [-1.59, -1.82, 17.17], [-3.2, -6.48, 17.94], [4.75, -8.25, 18.84], [-1.59, -5.02, 19.18], [-3.18, -3.18, 19.51], [6.28, -7.37, 20.57], [-3.13, -5.86, 20.89], [-0.0, -1.46, 6.88], [1.58, -3.13, 7.75], [-6.34, -7.53, 8.22], [1.58, -5.57, 8.21], [-0.0, -3.13, 9.55], [0.0, -0.99, 9.78], [1.59, -5.62, 10.44], [0.0, -7.34, 11.31], [0.0, -4.19, 11.77], [1.59, -2.3, 12.09], [1.59, -7.3, 13.21], [1.59, -5.16, 13.41], [1.59, -2.34, 14.24], [0.0, -4.09, 15.01], [0.0, -0.88, 15.48], [0.0, -6.45, 15.78], [1.58, -3.96, 16.92], [1.57, -1.83, 17.13], [0.01, -6.48, 17.92], [-0.01, -0.76, 18.87], [1.56, -5.02, 19.17], [-0.01, -3.19, 19.5], [-6.22, -8.01, 20.78], [-0.02, -5.88, 20.79], [1.58, -8.93, 6.88], [3.17, -10.59, 7.75], [3.17, -7.53, 8.22], [-4.76, -5.57, 8.21], [1.58, -10.6, 9.55], [1.59, -8.46, 9.78], [-4.76, -5.62, 10.44], [-6.34, -7.34, 11.31], [1.59, -11.66, 11.77], [3.17, -9.77, 12.09], [-4.76, -7.3, 13.21], [-4.76, -5.16, 13.41], [3.17, -9.81, 14.24], [1.59, -11.56, 15.01], [1.59, -8.35, 15.48], [-6.35, -6.46, 15.83], [3.18, -11.44, 16.92], [3.19, -9.31, 17.12], [-6.35, -6.54, 18.01], [1.58, -8.27, 18.71], [-4.72, -5.02, 19.21], [1.57, -10.66, 19.38], [3.04, -8.03, 20.76], [1.67, -13.26, 20.99], [-4.76, -8.93, 6.88], [-3.17, -10.59, 7.75], [-3.17, -7.53, 8.22], [4.75, -5.57, 8.21], [3.17, -3.13, 9.55], [-4.76, -8.46, 9.78], [4.76, -5.62, 10.44], [3.17, -7.34, 11.31], [3.17, -4.19, 11.77], [-3.17, -9.77, 12.09], [4.76, -7.3, 13.21], [4.76, -5.16, 13.41], [-3.17, -9.81, 14.24], [3.17, -4.09, 15.01], [-4.76, -8.35, 15.48], [3.18, -6.46, 15.82], [-3.19, -11.47, 16.93], [-3.18, -9.32, 17.09], [3.17, -6.54, 17.99], [-4.76, -8.27, 18.74], [4.75, -5.03, 19.25], [3.17, -3.2, 19.39], [-3.12, -8.04, 20.56], [3.08, -5.81, 20.98], [-1.59, -8.93, 6.88], [-0.0, -10.59, 7.75], [-0.0, -7.53, 8.22], [-0.0, -13.04, 8.21], [-1.59, -10.6, 9.55], [-1.58, -8.46, 9.78], [0.0, -13.09, 10.44], [6.34, -7.34, 11.31], [-1.59, -11.66, 11.77], [0.0, -9.77, 12.09], [0.0, -14.76, 13.21], [0.0, -12.62, 13.41], [0.0, -9.81, 14.24], [-1.59, -11.56, 15.01], [-1.59, -8.35, 15.48], [6.34, -6.46, 15.82], [0.01, -11.47, 16.93], [0.01, -9.32, 17.08], [6.35, -6.51, 17.99], [-1.59, -8.21, 18.65], [0.0, -12.46, 19.25], [-1.59, -10.6, 19.27], [-0.02, -8.06, 20.53], [-1.64, -11.72, 21.01], [1.47, -8.83, 33.4], [-2.45, -3.23, 33.36], [-0.04, -10.69, 33.52], [3.14, -10.68, 32.78], [5.26, -8.83, 31.97], [0.59, -8.82, 31.25], [3.0, -8.81, 30.99], [-0.91, -10.69, 30.99], [5.36, -8.82, 29.49], [1.41, -10.69, 29.43], [3.8, -10.69, 29.34], [-0.91, -10.68, 28.6], [1.16, -8.83, 27.89], [4.34, -8.83, 27.16], [-1.19, -8.8, 27.03], [2.78, -10.76, 27.04], [1.16, -8.85, 25.51], [-2.87, -3.06, 25.56], [-0.44, -10.65, 25.23], [2.8, -10.68, 24.56], [4.83, -8.89, 23.71], [0.15, -9.0, 22.6], [2.52, -8.9, 22.98], [-1.53, -10.73, 23.08], [1.47, -5.1, 33.4], [5.48, -6.96, 33.36], [-0.04, -6.96, 33.52], [3.14, -6.95, 32.78], [5.26, -5.09, 31.97], [0.59, -5.09, 31.25], [3.0, -5.08, 30.99], [-0.91, -6.95, 30.99], [5.36, -5.09, 29.49], [1.41, -6.96, 29.43], [3.8, -6.95, 29.34], [-0.91, -6.94, 28.6], [1.16, -5.1, 27.89], [4.34, -5.09, 27.14], [-1.2, -5.04, 27.06], [2.81, -6.97, 27.0], [1.07, -5.11, 25.51], [5.09, -6.94, 25.43], [-0.45, -7.0, 25.26], [2.73, -7.07, 24.51], [4.81, -5.05, 23.83], [0.02, -5.33, 23.0], [2.5, -5.14, 23.16], [-1.49, -7.34, 23.23], [1.47, -1.36, 33.4], [-2.45, -10.69, 33.36], [-0.04, -3.23, 33.52], [3.14, -3.21, 32.78], [-2.67, -8.83, 31.97], [0.59, -1.35, 31.25], [-4.93, -8.81, 30.99], [-0.91, -3.22, 30.99], [-2.57, -8.82, 29.49], [1.41, -3.22, 29.43], [-4.13, -10.69, 29.34], [-0.91, -3.21, 28.6], [1.16, -1.36, 27.89], [-3.57, -8.8, 27.09], [-1.17, -1.31, 27.07], [2.78, -3.19, 27.02], [1.06, -1.38, 25.46], [-2.83, -10.74, 25.56], [-0.48, -3.27, 25.27], [2.83, -3.22, 24.55], [-3.22, -9.01, 22.62], [-0.01, -1.58, 23.13], [-5.57, -8.94, 23.0], [-1.47, -3.46, 23.17], [1.47, -12.56, 33.4], [-2.45, -6.96, 33.36], [-0.04, -14.43, 33.52], [-4.79, -6.95, 32.78], [-2.67, -5.09, 31.97], [0.59, -12.55, 31.25], [-4.93, -5.08, 30.99], [7.02, -6.95, 30.99], [-2.57, -5.09, 29.49], [-6.52, -6.96, 29.43], [-4.13, -6.95, 29.34], [7.02, -6.94, 28.6], [1.16, -12.56, 27.89], [-3.58, -5.12, 27.1], [-1.19, -12.57, 27.09], [-5.18, -6.99, 27.0], [1.03, -12.58, 25.52], [-2.93, -6.87, 25.5], [7.47, -7.0, 25.17], [-5.09, -7.03, 24.42], [-3.09, -5.32, 23.17], [-0.02, -12.67, 23.2], [2.36, -12.53, 23.15], [6.45, -7.16, 22.95]], "largest_force_eV_per_A": 0.075}, "notes_on_the_results": {"warnings": ["The joined cell has rearranged, moving an atom of P in WP₂ by 1.8 Å and an atom of Si in PtSi by 1.2 Å, and another search could end elsewhere.", "Alone, the slab of WP₂ has rearranged, moving an atom of P by 1.8 Å, much as in the joined cell. Its bare levels are that slab's, and the work is measured against it."]}, "run_times": ["structure search with the learned potential PET-MAD and D3 (216 atoms): 353 s on 16 vCPUs (AMD EPYC).", "r²SCAN+rVV10 relaxation of a slab in our DFT code, 3 runs (96 to 216 atoms): 163 to 1,110 s each on 16 vCPUs (Intel Xeon).", "r²SCAN+rVV10 single point of a slab in our DFT code (216 atoms): 799 s on 60 vCPUs (Intel Xeon).", "r²SCAN+rVV10 single point of a slab in our DFT code, 2 runs (96 to 120 atoms): 232 to 378 s each on 16 vCPUs (Intel Xeon)."]}